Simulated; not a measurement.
{"formula": "CaAgAs", "space_group": "Pnma", "property": "spin–orbit splittings at the band edges", "method": {"name": "r²SCAN with spin–orbit coupling", "program": "dft", "known_error": "In our tests on 11 semiconductors with no atom heavier than tellurium, r²SCAN's split-off energies were typically 5% under the measured ones (in Carrier and Wei, arXiv:cond-mat/0403409), while its gaps are usually too narrow, and its spin splittings have had only one test against measurement (Sakano et al., arXiv:1205.3005)."}, "notes": ["The bands, and so the gap, were made self-consistent with spin–orbit coupling, with no atom moved.", "The crystal has an inversion, which with time reversal keeps every level twofold, so no band's spins are split.", "Coordinates of k are in the reciprocal axes of the conventional cell."], "caution": "The crystal's structure or ground state is in some doubt; see the notes after the results.", "values": {"r²SCAN_gap_without_the_coupling_eV": 0.21, "r²SCAN_gap_with_the_coupling_eV": 0.2, "valence_top_at": "Γ", "conduction_bottom_at": "near k = (0, 0, 0.04)", "valence_spin_splitting_meV": 0, "valence_spin_splitting_coefficient_α_eV_Å": 0, "conduction_spin_splitting_meV": 0, "conduction_spin_splitting_coefficient_α_eV_Å": 0}, "structure": {"cell": {"a": 7.294, "b": 4.285, "c": 8.241}, "sites": [["Ca", "4c", 0.0339, 0.25, 0.1838], ["Ag", "4c", 0.1341, 0.25, 0.558], ["As", "4c", 0.2496, 0.25, 0.8752]], "relaxed_in": "r²SCAN", "starting_structure": "a calculated one from the Open Quantum Materials Database"}, "ground_state": {"method": "r²SCAN", "program": "dft", "energy_above_hull_meV_per_atom": 14, "magnetic_order": "none"}, "notes_on_the_results": {"notes": ["Without the coupling, neither edge is a threefold level that lies clear of the other bands, so no split-off energy is given.", "The remaining notes are on the crystal's structure and ground state.", "The crystal lies 14 meV per atom above another structure of this formula, a measured one (COD 7209305) in space group P-62m.", "In r²SCAN, a gap as narrow as this crystal's is often half the real one, or less."]}, "run_times": {"this_property": ["r²SCAN+SOC single point with band energies (12 atoms, 60 k-points, with a search for the band edges over many further k-points): 14 s on 16 vCPUs (AMD EPYC)."]}}